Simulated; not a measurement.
{"formula": "BeZnGe2As4", "space_group": "I-4", "property": "vacancy", "of": {"defect": "Ge vacancy", "site": ["Ge", "2d", 0, 0.5, 0.75], "ends_as": "As on Ge's site beside a vacancy of As", "charge": 0}, "method": {"name": "r²SCAN supercell, relaxed in a fixed cell", "program": "dft", "known_error": "In 25 pure metals the vacancy's energy was 0.3 eV from the measured one on average and up to 1.1 eV off, and five vacancies other than O's in compounds with a gap were 0.2 to 1.1 eV too low; no alloy or metallic compound was checked, and of magnetic compounds only two oxides, whose O vacancies were 0.3 and 0.9 eV too high."}, "notes": ["It is in a supercell of 64 atoms that repeats every 11.1 Å.", "In the compound the chemical potential of Ge is at most its element's, and wherever it is lower, the vacancy costs less by as much.", "Only the neutral defect was calculated, though in a crystal with a gap a charged one may cost less.", "An element's sites are numbered in the order in which the structure lists them."], "structure": {"cell": {"a": 5.53, "c": 11.049}, "sites": [["Be", "2a", 0, 0, 0], ["Zn", "2c", 0, 0.5, 0.25], ["Ge", "2b", 0, 0, 0.5], ["Ge", "2d", 0, 0.5, 0.75], ["As", "8g", 0.2363, 0.2369, 0.12]], "relaxed_in": "r²SCAN", "starting_structure": "a calculated one from the Open Quantum Materials Database"}, "values": {"formation_energy_with_its_atom_put_in_its_element_eV": 2.03, "element_as": "Ge (space group Fd-3m)", "change_of_net_moment_muB": 0.0}, "ground_state": {"method": "r²SCAN", "program": "dft", "energy_above_hull_meV_per_atom": 9, "magnetic_order": "none"}, "notes_on_the_results": {"notes": ["Of the sites that DFT relaxed, the cheapest is Ge2. With no atom moved, it would take 3.62 eV in a run without spin, and perhaps far less with spin.", "Relaxing moves the nearest atoms: 4 As by between 2.16 Å inwards and 0.01 Å outwards. One As atom moves into the empty site and leaves its own, so the defect is an antisite beside a vacancy of As. The distances that shorten by 0.4 Å or more, to under 3.6 Å, are 3 As–As from 3.97 to 2.47 Å.", "The crystal's gap in r²SCAN is 0.91 eV, and the vacancy leaves no level deep in it, and no free electrons or holes.", "A learned potential (PET-OMat) gave DFT its first guesses. It also pushed the atoms around this vacancy to look for other minima, and the lowest that it reached in that way led DFT to the form that counts. Such a search can miss a still lower one. Ten further starting structures for DFT had a new bond or two between the vacancy's anions, or one anion moved into the empty site. Those gave no clearly lower form. Also relaxed: Ge1 from a pushed guess, 0.04 eV higher (its largest move is As's 2.26 Å and its shortest new contact is As–As at 2.48 Å); Ge2 from a starting structure with bonded anions, 1.06 eV higher (its largest move is As's 0.51 Å and its shortest new contact is As–As at 2.90 Å); Ge2 from its first guess, 1.07 eV higher (its largest move is As's 0.43 Å and its shortest new contact is As–As at 3.05 Å); Ge1 from its first guess, 1.37 eV higher; Ge1 from a starting structure with bonded anions, 1.68 eV higher; Ge1 from a starting structure with bonded anions, 2.23 eV higher.", "The remaining notes are on the crystal's structure and ground state.", "At its size, the gap in r²SCAN is typically 20 to 40% too narrow, by our tests, and can be under half the real one."]}, "run_times": {"this_property": ["The learned potential PET-OMat, relaxations of a supercell with a vacancy (63 atoms, 2 defect positions): 35 s on 16 vCPUs (AMD EPYC).", "r²SCAN relaxation in a fixed cell, 17 runs (9 k-points): from 27 s (63 atoms, 6 steps) to 2.2 min (63 atoms, 9 steps) on 16 vCPUs, summing to 19 min.", "r²SCAN single point, 34 runs (63 atoms): from 9 s (9 k-points) to 7.0 min (9 k-points, spin-polarised) on 16 vCPUs, summing to 50 min.", "r²SCAN single point, 2 runs (8 atoms): 9 s (72 k-points) and 11 s (128 k-points) on 4 vCPUs (Intel Xeon).", "Together these used 19 vCPU-hours.", "Its runs, timed or not, include those on the perfect crystal, but not any shared ones behind its element's energy."]}}